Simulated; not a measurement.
{"material": "ZrCo6Ge6", "space_group": "P6/mmm (191)", "method": "Plane-wave PAW DFT in our DFT code, on a perfect, fully ordered crystal, which may really be disordered, or stable only at another pressure or temperature. The main method, r²SCAN, relaxed it at 0 K within its space group, and searched its primitive cell for a lower electronic or magnetic state. Its Fermi surface is in r²SCAN, PBEsol, LAK (the meta-GGA of Lebeda, Aschebrock and Kümmel), HSE06 and r²SCAN with spin–orbit coupling, all from that structure and any moments, with no further search. Spin–orbit coupling is left out unless it's named. The interpolated bands were cut into sheets at a row of energies, for a thermal mean at 295 K, and Chambers's formula was summed over the electrons' semiclassical orbits on them, without magnetic breakdown. Except in any section on phonons, the scattering isn't calculated. Every state is assumed to have either the same mean free path λ or the same relaxation time, whose size then cancels from the weak-field Hall coefficient. In r²SCAN, PBEsol, LAK, HSE06 and r²SCAN with spin–orbit coupling the sheets are the program's coarser ones, since the run with the usual ones failed. The Hall tensors for assumed scattering in r²SCAN, PBEsol, LAK, HSE06 and r²SCAN with spin–orbit coupling, at 295 K, and any bands' parts of them, come instead from further runs, in which our own code summed the weak-field limit of Chambers's formula over the sheets' triangles, with no orbits. Those sheets were cut at the usual accuracy, though in PBEsol, LAK, HSE06 and r²SCAN with spin–orbit coupling without the program's optional refinement.", "definitions": "The Hall tensor R is that of E = (R B) × J, and is negative for electrons. Its mean is a third of its trace. The Hall density is 1/|eR|, from that mean, and counts the carriers only for a single round pocket. ρλ is the resistivity times an equal path, and its mean is that of the mean conductivity. The Hall mobility is the size of the mean R over the mean resistivity, so in an anisotropic metal it mixes directions. It's left out where the anisotropy is extreme, or puts it above the mobility for every choice of axes. The ballistic conductance is per area of the named plane. x lies along a, y in the plane of a and b, and z at right angles to both.", "tests": "Our tests, as shares of a Hall tensor's largest component (or of 0.5e-10 m³/C, if that is more), for assumed scattering: in the main method, finer meshes and sheets moved about 4,000 metals' tensors at 0 K by a median 0.3%, about one in 100 by over 10%, and the worst by 56%. Our own sum over the triangles stands in for the orbits where the usual sheets failed, where ρλ differs over tenfold between directions, or where the tensors at 0 and 295 K lie very far apart. In PBEsol, VASP with BoltzTraP2 repeated 131 cells of up to 8 atoms within a median 2.5% for equal paths and 5% for equal times, though a tenth were over about 20% off, and the worst 73%. The finer settings moved the mean transverse magnetoresistance at 100 T nm by a median 0.3% of itself and up to 20%, where it's over 0.001%. HSE06's k-mesh is twice as coarse as the others', and neither it nor the phonons' meshes were tested.", "lab_check": "Our Hall coefficients missed their lab check, which was fixed beforehand for equal paths. In 15 nonmagnetic compounds at room temperature, two of them silicides and none an aluminide, the main method's differed from the measured ones by a median 59%, with one sign wrong, and 5 of 14 elements' signs were wrong too. For equal times the compounds' differed by 57%, with no sign wrong. With the phonons' own scattering they differed by 39%, with no sign wrong, in the 14 that gave a value. Most of the measurements are of films or were read off figures, and three doubtful ones were left out. Other studies of three of our worst misses, which we looked for only afterwards, differ from those used by up to tenfold and lie nearer to ours, so these figures may overstate our errors up to twofold.", "series": ["Crystals in P6/mmm with 6 Co, 2+2+2 Ge and 1 X in the primitive cell: Hall coefficients"], "doubts": ["Some of these results are doubtful; see the notes after them."], "with_the_phonons'_scattering": "Its phonons weren't calculated, so its stability is unchecked too.", "Hall_coefficient_at_295_K_for_assumed_scattering_1e-10_m3_C": {"r²SCAN": {"equal_mean_free_paths": {"field along a": 0.638, "field along c": 5.39, "mean": 2.22}, "equal_relaxation_times": {"field along a": 1.74, "field along c": 5.69, "mean": 3.06}}, "PBEsol": {"equal_mean_free_paths": {"field along a": 0.751, "field along c": 5.46, "mean": 2.32}, "equal_relaxation_times": {"field along a": 2.19, "field along c": 5.86, "mean": 3.41}}, "LAK": {"equal_mean_free_paths": {"field along a": 0.556, "field along c": 5.27, "mean": 2.13}, "equal_relaxation_times": {"field along a": 1.07, "field along c": 5.36, "mean": 2.5}}, "HSE06": {"equal_mean_free_paths": {"field along a": 0.214, "field along c": 5.26, "mean": 1.9}, "equal_relaxation_times": {"field along a": 1.92, "field along c": 5.28, "mean": 3.04}}, "r²SCAN with spin–orbit coupling": {"equal_mean_free_paths": {"field along a": 0.5, "field along c": 5.6, "mean": 2.2}, "equal_relaxation_times": {"field along a": 1.73, "field along c": 5.79, "mean": 3.08}}}, "its_mean_for_equal_paths": {"sign": "All 5 methods with a value have it positive, though they share that assumption.", "range_across_methods_1e-10_m3_C": 0.42, "as_percent_of_their_mean_size": 19.0}, "from_that_mean": {"r²SCAN": {"sign": "as of holes", "Hall_density_1e22_per_cm3": 2.81, "Hall_density_per_atom": 0.362, "Hall_mobility_for_each_nm_of_path_cm2_V_s": 1.45}, "PBEsol": {"sign": "as of holes", "Hall_density_1e22_per_cm3": 2.69, "Hall_density_per_atom": 0.347, "Hall_mobility_for_each_nm_of_path_cm2_V_s": 1.47}, "LAK": {"sign": "as of holes", "Hall_density_1e22_per_cm3": 2.93, "Hall_density_per_atom": 0.378, "Hall_mobility_for_each_nm_of_path_cm2_V_s": 1.43}, "HSE06": {"sign": "as of holes", "Hall_density_1e22_per_cm3": 3.29, "Hall_density_per_atom": 0.424, "Hall_mobility_for_each_nm_of_path_cm2_V_s": 1.22}, "r²SCAN with spin–orbit coupling": {"sign": "as of holes", "Hall_density_1e22_per_cm3": 2.84, "Hall_density_per_atom": 0.366, "Hall_mobility_for_each_nm_of_path_cm2_V_s": 1.43}}, "by_band_in_r²SCAN_for_equal_paths": {"about": "The bands near the Fermi level, upwards in energy, but for those with next to no part. Two that a screw axis sticks together on a face of the zone count as one.", "bands": [{"percent_of_the_conductivity": 2.2, "part_of_the_mean_Hall_coefficient_1e-10_m3_C": 0.611}, {"percent_of_the_conductivity": 53.3, "part_of_the_mean_Hall_coefficient_1e-10_m3_C": 5.59}, {"percent_of_the_conductivity": 44.5, "part_of_the_mean_Hall_coefficient_1e-10_m3_C": -3.98}]}, "magnetoresistance": {"about": "The rise of the resistivity in a field, in % and to no finer than 0.001, for equal paths. It depends only on the field times the path. A mean is over fields and currents along x, y and z. These values have no lab check.", "transverse_mean": {"r²SCAN": {"100 T nm": 1.8, "1000 T nm": 42.0}, "PBEsol": {"100 T nm": 1.8, "1000 T nm": 44.0}, "LAK": {"100 T nm": 1.7, "1000 T nm": 40.0}, "HSE06": {"100 T nm": 1.7, "1000 T nm": 39.0}, "r²SCAN with spin–orbit coupling": {"100 T nm": 1.7, "1000 T nm": 41.0}}, "longitudinal_mean": {"r²SCAN": {"100 T nm": 0.61, "1000 T nm": 14.0}, "PBEsol": {"100 T nm": 0.62, "1000 T nm": 14.0}, "LAK": {"100 T nm": 0.63, "1000 T nm": 14.0}, "HSE06": {"100 T nm": 0.59, "1000 T nm": 13.0}, "r²SCAN with spin–orbit coupling": {"100 T nm": 0.57, "1000 T nm": 14.0}}, "in_r²SCAN_at_100_T_nm": {"field along x": {"current along x": 0.84, "current along y": 2.0, "current along z": 2.8}, "field along y": {"current along x": 2.0, "current along y": 0.91, "current along z": 2.9}, "field along z": {"current along x": 0.47, "current along y": 0.47, "current along z": 0.075}}}, "Fermi_surface": {"r²SCAN": {"rho_lambda_1e-16_ohm_m2": {"along a": 31.5, "along c": 7.59, "mean": 15.4}, "mean_speed_1e5_m_s": 3.76, "ballistic_conductance_1e15_S_m2": {"(0001)": 0.756, "(10-10)": 0.309, "(11-20)": 0.314, "(10-11)": 0.46}}, "PBEsol": {"rho_lambda_1e-16_ohm_m2": {"along a": 33.1, "along c": 7.68, "mean": 15.7}, "mean_speed_1e5_m_s": 3.52, "ballistic_conductance_1e15_S_m2": {"(0001)": 0.746, "(10-10)": 0.299, "(11-20)": 0.303, "(10-11)": 0.448}}, "LAK": {"rho_lambda_1e-16_ohm_m2": {"along a": 30.0, "along c": 7.45, "mean": 14.9}, "mean_speed_1e5_m_s": 3.75, "ballistic_conductance_1e15_S_m2": {"(0001)": 0.77, "(10-10)": 0.319, "(11-20)": 0.325, "(10-11)": 0.475}}, "HSE06": {"rho_lambda_1e-16_ohm_m2": {"along a": 30.1, "along c": 7.88, "mean": 15.5}, "mean_speed_1e5_m_s": 5.23, "ballistic_conductance_1e15_S_m2": {"(0001)": 0.729, "(10-10)": 0.312, "(11-20)": 0.318, "(10-11)": 0.459}}, "r²SCAN with spin–orbit coupling": {"rho_lambda_1e-16_ohm_m2": {"along a": 31.8, "along c": 7.6, "mean": 15.4}, "mean_speed_1e5_m_s": 3.71, "ballistic_conductance_1e15_S_m2": {"(0001)": 0.753, "(10-10)": 0.306, "(11-20)": 0.31, "(10-11)": 0.459}}}, "at_0_K": {"Hall_coefficient_1e-10_m3_C": {"r²SCAN": {"equal_mean_free_paths": {"field along a": -0.189, "field along c": 4.97, "mean": 1.53}, "equal_relaxation_times": {"field along a": 1.58, "field along c": 5.38, "mean": 2.85}}}, "largest_change_of_a_component_with_finer_meshes_and_sheets_in_r²SCAN": {"equal_mean_free_paths": {"1e-10_m3_C": 0.01, "percent_of_the_largest_component": 0.2}, "equal_relaxation_times": {"1e-10_m3_C": 0.009, "percent_of_the_largest_component": 0.2}}}, "copper_calculated_likewise": {"Hall_coefficient_at_295_K_1e-10_m3_C": {"with_the_phonons'_scattering": {"r²SCAN": -0.399, "PBEsol": -0.389, "RPBE": -0.477}, "equal_mean_free_paths": {"r²SCAN": -0.357, "PBEsol": -0.358, "LAK": -0.35, "HSE06": -0.375}, "equal_relaxation_times": {"r²SCAN": -0.452, "PBEsol": -0.453, "LAK": -0.444, "HSE06": -0.472}}, "transverse_magnetoresistance_at_100_T_nm_percent": {"r²SCAN": 0.027, "PBEsol": 0.027, "LAK": 0.027, "HSE06": 0.028}}, "structure_in_r²SCAN": {"conventional_cell": {"lengths_A": [5.0199, 5.0199, 7.6828], "angles_deg": [90.0, 90.0, 120.0]}, "primitive_vectors_A": [[5.0199, 0.0, 0.0], [-2.5099, 4.3473, 0.0], [0.0, 0.0, 7.6828]], "fractional_sites": [["Zr", 0.0, 0.0, 0.0], ["Co", 0.5, 0.0, 0.2504], ["Co", 0.0, 0.5, 0.2504], ["Co", 0.5, 0.5, 0.2504], ["Co", 0.0, 0.5, 0.7496], ["Co", 0.5, 0.0, 0.7496], ["Co", 0.5, 0.5, 0.7496], ["Ge", 0.3333, 0.6667, 0.0], ["Ge", 0.6667, 0.3333, 0.0], ["Ge", 0.3333, 0.6667, 0.5], ["Ge", 0.6667, 0.3333, 0.5], ["Ge", 0.0, 0.0, 0.3403], ["Ge", 0.0, 0.0, 0.6597]]}, "notes_on_the_results": {"doubts": ["In HSE06 the program warned of a possible lower state, with a gap or unpaired spins, though true metals can get that warning too. None was searched for.", "In r²SCAN its bands' parts of the mean Hall coefficient for equal paths nearly cancel, so unequal scattering could change even its sign.", "In r²SCAN its ρλ differs 4.2-fold between directions, so a polycrystal's Hall coefficient can lie far from this mean."]}, "run_times": ["r²SCAN relaxation of the crystal, with a search for lower electronic states, in our DFT code (13 atoms): 914 s on 32 vCPUs (Intel Xeon).", "r²SCAN Fermi sheets at 295 K, with their orbits in a magnetic field, in our DFT code, in which at least one calculation stopped for want of memory: 66 s on 16 vCPUs (Intel Xeon).", "r²SCAN Fermi sheets at 295 K, with their orbits in a magnetic field, in our DFT code (13 atoms): 67 s on 16 vCPUs (AMD EPYC).", "r²SCAN Fermi sheets at 0 K, with their orbits in a magnetic field, in our DFT code, 2 runs (13 atoms): 43 to 62 s each on 16 vCPUs (AMD EPYC, Intel Xeon).", "PBEsol Fermi sheets at 295 K, with their orbits in a magnetic field, in our DFT code, in which at least one calculation stopped for want of memory: 50 s on 16 vCPUs (AMD EPYC).", "PBEsol Fermi sheets at 295 K, with their orbits in a magnetic field, in our DFT code (13 atoms): 86 s on 16 vCPUs (AMD EPYC).", "LAK Fermi sheets at 295 K, with their orbits in a magnetic field, in our DFT code, in which at least one calculation stopped for want of memory: 50 s on 16 vCPUs (AMD EPYC).", "LAK Fermi sheets at 295 K, with their orbits in a magnetic field, in our DFT code (13 atoms): 105 s on 16 vCPUs (AMD EPYC 9755).", "HSE06 Fermi sheets at 295 K, with their orbits in a magnetic field, in our DFT code, in which at least one calculation stopped for want of memory: 402 s on 16 vCPUs (Intel Xeon).", "HSE06 Fermi sheets at 295 K, with their orbits in a magnetic field, in our DFT code (13 atoms): 127 s on 16 vCPUs (Intel Xeon).", "r²SCAN with spin–orbit coupling Fermi sheets at 295 K, with their orbits in a magnetic field, in our DFT code, in which at least one calculation stopped for want of memory: 615 s on 16 vCPUs (Intel Xeon).", "r²SCAN with spin–orbit coupling Fermi sheets at 295 K, with their orbits in a magnetic field, in our DFT code (13 atoms): 101 s on 16 vCPUs (AMD EPYC).", "r²SCAN Fermi sheets at 295 K, for the sum over their triangles, in our DFT code (13 atoms): 204 s on 16 vCPUs (AMD EPYC).", "PBEsol Fermi sheets at 295 K, for the sum over their triangles, in our DFT code (13 atoms): 234 s on 16 vCPUs (Intel Xeon).", "LAK Fermi sheets at 295 K, for the sum over their triangles, in our DFT code (13 atoms): 75 s on 16 vCPUs (AMD EPYC).", "HSE06 Fermi sheets at 295 K, for the sum over their triangles, in our DFT code (13 atoms): 212 s on 16 vCPUs (Intel Xeon).", "r²SCAN with spin–orbit coupling Fermi sheets at 295 K, for the sum over their triangles, in our DFT code, in which at least one calculation stopped for want of memory: 161 s on 16 vCPUs (Intel Xeon).", "r²SCAN with spin–orbit coupling Fermi sheets at 295 K, for the sum over their triangles, in our DFT code (13 atoms): 536 s on 32 vCPUs (Intel Xeon)."]}